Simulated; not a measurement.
{"formula": "MgAlB4", "space_group": "Pbam", "property": "electric field gradients and quadrupole couplings", "method": {"name": "r²SCAN", "program": "dft", "known_error": "In our tests on 74 crystals, 83 quadrupole couplings of various elements lay typically 10% from the measured ones, and within 25% four times in five, though small ones can be far off."}, "notes": ["The gradients are for atoms at rest. Vzz is the tensor's principal value of largest size. A coupling is the size of eQVzz/h, for the isotope's tabulated quadrupole moment Q (Stone, IAEA, INDC(NDS)-0833, 2021). A site's number counts its element's sites in the structure's order."], "caution": "Some of these results are doubtful; see the notes after them.", "structure": {"cell": {"a": 5.884, "b": 11.311, "c": 3.353}, "sites": [["Mg", "4g", 0.128, 0.1507, 0], ["Al", "4g", 0.1414, 0.4092, 0], ["B", "4h", 0.0179, 0.6961, 0.5], ["B", "4h", 0.1156, 0.5501, 0.5], ["B", "4h", 0.1321, 0.9708, 0.5], ["B", "4h", 0.2018, 0.8137, 0.5]], "relaxed_in": "r²SCAN", "starting_structure": "a calculated one from the Open Quantum Materials Database"}, "values": {"sites": {"Mg": {"Vzz_1e21_V_per_m2": -0.45, "asymmetry": 0.75, "isotope": "25Mg", "quadrupole_coupling_size_MHz": 2.14, "highest_NQR_line_MHz": 0.59}, "Al": {"Vzz_1e21_V_per_m2": -0.52, "asymmetry": 0.43, "Vzz_axis": "along c", "isotope": "27Al", "quadrupole_coupling_size_MHz": 1.86, "highest_NQR_line_MHz": 0.539}, "B1": {"Vzz_1e21_V_per_m2": 1.31, "asymmetry": 0.78, "isotope": "11B", "quadrupole_coupling_size_MHz": 1.28, "highest_NQR_line_MHz": 0.705}, "B2": {"Vzz_1e21_V_per_m2": 1.37, "asymmetry": 0.38, "isotope": "11B", "quadrupole_coupling_size_MHz": 1.34, "highest_NQR_line_MHz": 0.688}, "B3": {"Vzz_1e21_V_per_m2": 1.48, "asymmetry": 0.77, "isotope": "11B", "quadrupole_coupling_size_MHz": 1.46, "highest_NQR_line_MHz": 0.797}, "B4": {"Vzz_1e21_V_per_m2": -1.14, "asymmetry": 0.81, "isotope": "11B", "quadrupole_coupling_size_MHz": 1.11, "highest_NQR_line_MHz": 0.616}}}, "ground_state": {"method": "r²SCAN", "program": "dft", "energy_above_hull_meV_per_atom": 44, "magnetic_order": "none"}, "notes_on_the_results": {"notes": ["By Löwdin's projections, Al's p orbital along the axis of Vzz holds 0.49 electrons, and the two across it 0.61 each on average. These counts move charge from anions to cations, so they compare only between sites with like neighbours, and to about 0.03 electron. In our tests an imbalance of under 0.2 electron followed the gradient poorly.", "At Mg, B1, B2, B3 and B4, a coarser mesh of k-points may change the gradient by up to a quarter, or by 0.04 × 10²¹ V/m² where it is small.", "Where the asymmetry is near 1, Vzz's sign and axis say little.", "The remaining notes are on the crystal's structure and ground state.", "The crystal lies 44 meV per atom above another structure of this formula, one from the Materials Project in space group P6/mmm."]}, "run_times": {"this_property": ["r²SCAN single point with electric field gradients, 2 runs (24 atoms): 6 s (396 k-points) and 12 s (832 k-points) on 16 vCPUs (Intel Xeon).", "r²SCAN single point (24 atoms, 396 k-points): 13 s on 16 vCPUs (Intel Xeon).", "Together these used 8.3 vCPU-minutes."]}}